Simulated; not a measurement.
{"formula": "V2Ni2Ga", "space_group": "Cmmm", "property": "magnetic ground state among collinear orders", "method": {"name": "r²SCAN", "program": "dft", "known_error": "On metals of V to Ni other than oxides and halides in our tests, it told rightly whether a magnet has a net moment or is an antiferromagnet in 82 of 96, made strong magnets' net moments 14% too large on average, and gave moments to 13 of 22 that have no magnetic order. Its competing phases and elements may have used any of our builds. Put on one zero, their energies agreed within 0.13 meV per atom in nine of ten, but about one magnetic run in fifty ended in another state."}, "notes": ["The moments are spins alone, and a site's is that within a sphere whose radius is about 0.4 of its atom's shortest bond.", "Plain r²SCAN's moments in the antiferromagnetic metals that we tested were about right where the measured ones are large, but 1 to 2 μB too high where those are about 2 μB or less. Plain r²SCAN also gives moments, small or large, to many metals that have no magnetic order."], "caution": "Some of these results are doubtful; see the notes after them.", "structure": {"cell": {"a": 4.011, "b": 12.052, "c": 2.545}, "sites": [["V", "4i", 0, 0.1174, 0], ["Ni", "4j", 0, 0.302, 0.5], ["Ga", "2c", 0.5, 0, 0.5]], "relaxed_in": "r²SCAN", "starting_structure": "a calculated one from the Alexandria database"}, "values": {"magnetic_order": "antiferromagnetic", "kind_of_order_is_decided_in_this_method": true, "net_moment_μB_per_formula_unit": 0.0, "site_moments_μB": {"V": [0.9, -0.9]}, "list_of_orders": [{"order": "the ground state's order (spins opposed in all of the V–V pairs at 2.53 Å, all at 2.82 Å and 1/4 at 3.78 Å)", "energy_meV_per_magnetic_atom": -23}, {"order": "spins opposed in all of the V–V pairs at 2.53 Å, all at 2.82 Å and none at 3.78 Å", "energy_meV_per_magnetic_atom": -22}, {"order": "spins opposed in all of the V–V pairs at 2.53 Å, all at 2.82 Å and half at 3.78 Å (0.7 μB on V)", "energy_meV_per_magnetic_atom": -16.6}, {"order": "spins opposed in all of the V–V pairs at 2.53 Å, none at 2.82 Å and half at 3.78 Å", "energy_meV_per_magnetic_atom": -3.9}, {"order": "no moments", "energy_meV_per_magnetic_atom": 0}]}, "ground_state": {"method": "r²SCAN", "program": "dft", "energy_above_hull_meV_per_atom": 54}, "notes_on_the_results": {"notes": ["By their coarse meshes of k-points, the list's energies can be several meV off.", "Spins are opposed in all of the V–V pairs at 2.54 Å and in all at 2.83 Å. Only some starts reach its moments, and DFT often gives such a metal moments that the real one lacks, so this one's may not be real.", "This is the lowest state found from 15 collinear starts. The list's distances and energies, per V, are from rougher runs with fewer k-points, on the structure relaxed from parallel spins. With the two compared states relaxed and with the full k-points, this state lies 26 meV per V below the state without moments. The list leaves out further states, from +0.5 up."]}}